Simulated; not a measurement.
{"formula": "Sr4In2N", "space_group": "I4_1/amd", "property": "surface energy and work function", "of": {"face": "(0 0 1)", "termination": "In, with Sr at 0.29 Å beneath it as cut"}, "method": {"name": "r²SCAN on a slab", "program": "dft", "known_error": "In our r²SCAN tests, work functions were 0.2 eV too low on average and up to 0.7 (37 faces of 16 crystals), and five elements' mean surface energies within 21% of measurement; compounds' are untested."}, "notes": ["Those differ slightly, which adds to the error of any difference between the runs, and can by itself fail a check.", "The slab was started in the crystal's magnetic order, and no other was tried at the face.", "The surface stress is rough: in our test on one face of a metal, it went from 0.8 to 1.9 N/m with the mesh and the thickness.", "The cut breaks 14.6 Sr–In (3.52 Å) and 7.3 In–In (3.33 Å) bonds per nm², for the two new faces together.", "The slab is bare and stoichiometric. A learned potential (PET-OMat) chose its cut and starting positions, from which r²SCAN relaxed it. A reconstruction may have been missed, and no other thickness was tried."], "values": {"surface_energy_J_per_m2": 0.69, "work_function_eV": 3.15, "tensile_surface_stress_averaged_over_directions_N_per_m": 0.1, "outer_atoms_move_out_from_slab_middle_A": {"In": -0.39}}, "structure": {"origin_choice": 2, "cell": {"a": 5.237, "c": 30.694}, "sites": [["Sr", "8e", 0, 0.25, 0.1253], ["Sr", "8e", 0, 0.25, 0.793], ["In", "8e", 0, 0.25, 0.2835], ["N", "4a", 0, 0.75, 0.125]], "relaxed_in": "r²SCAN", "starting_structure": "a calculated one from the Materials Project", "slab": {"atoms": 14, "thickness_A": 15.3, "surface_cell": {"a": 5.24, "b": 5.24, "gamma": 90.0}}}, "ground_state": {"method": "r²SCAN", "program": "dft", "energy_above_hull_meV_per_atom": 0, "magnetic_order": "none"}, "run_times": {"this_property": ["The learned potential PET-OMat, first guess at the structure, which DFT may not use (14 atoms): 7 s on 4 vCPUs (Intel Xeon).", "The learned potential PET-OMat, screening and relaxations of candidate slabs, 3 runs (at most 96 atoms): from 27 s (1 face) to 3.2 min (13 faces) on 16 vCPUs, summing to 4.8 min.", "r²SCAN relaxation in a fixed cell, 2 runs (spin-polarised, cell with vacuum, 4 steps): 29 s (14 atoms, 49 k-points) and 2.9 min (28 atoms, 21 k-points) on 16 vCPUs (AMD EPYC).", "r²SCAN single point, 6 runs (spin-polarised): from 50 s (14 atoms, 121 k-points, cell with vacuum) to 5.5 min (42 atoms, 44 k-points, cell with vacuum) on 16 vCPUs (AMD EPYC), summing to 18 min.", "r²SCAN relaxation in a fixed cell, with its SCF unconverged (42 atoms, 21 k-points, spin-polarised, cell with vacuum): 24 min on 16 vCPUs (AMD EPYC).", "r²SCAN relaxation in a fixed cell (42 atoms, 21 k-points, spin-polarised, cell with vacuum, 12 steps): 3.0 h on 32 vCPUs (AMD EPYC).", "Together these used 108 vCPU-hours.", "These runs were for 3 cuts of its faces together."]}}